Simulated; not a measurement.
{"formula": "Sc6CuAs2", "space_group": "P-62m", "property": "magnetic ground state among collinear orders", "method": {"name": "r²SCAN", "program": "dft", "known_error": "On metals with no moment on V to Ni or in an f shell in our tests, it told rightly whether a magnet has a net moment or is an antiferromagnet in 4 of 7, gave moments to 7 of 18 that have no magnetic order, and made weak magnets' moments several times too large. Its competing phases and elements may have used any of our builds. Put on one zero, their energies agreed within 0.13 meV per atom in nine of ten, but about one magnetic run in fifty ended in another state."}, "notes": ["The moments are spins alone, and a site's is that within a sphere whose radius is about 0.4 of its atom's shortest bond.", "A label such as Sc1 counts that element's sites, in the structure's order.", "The polarisation is averaged over about 0.1 eV.", "r²SCAN can give a metal moments that are too large, or that the real one lacks, and can choose the wrong order."], "caution": "Some of these results are doubtful; see the notes after them.", "values": {"magnetic_order": "ferromagnetic", "kind_of_order_is_decided_in_this_method": true, "net_moment_μB_per_formula_unit": 5.54, "magnetisation_T": 0.36, "site_moments_μB": {"Sc1": 0.57, "Sc2": 0.43, "Cu": 0.1, "As": -0.04}, "spin_polarisation_at_fermi_level_percent": 60, "list_of_orders": [{"order": "parallel spins", "energy_meV_per_magnetic_atom": 0}, {"order": "spins opposed in none of the Sc2–Sc2 pairs at 3.87 Å and 2/3 at 4.88 Å (0.4 μB on only 2/3 of the Sc)", "energy_meV_per_magnetic_atom": 33}, {"order": "spins opposed in all of the Sc2–Sc2 pairs at 3.87 Å and none at 4.88 Å (0.3 μB on only half of the Sc)", "energy_meV_per_magnetic_atom": 52}, {"order": "no moments", "energy_meV_per_magnetic_atom": 73}]}, "structure": {"cell": {"a": 7.349, "c": 3.873}, "sites": [["Sc", "3f", 0.4112, 0, 0], ["Sc", "3g", 0.7518, 0, 0.5], ["Cu", "1a", 0, 0, 0], ["As", "2d", "1/3", "2/3", 0.5]], "relaxed_in": "r²SCAN", "starting_structure": "a calculated one from the Alexandria database"}, "ground_state": {"method": "r²SCAN", "program": "dft", "energy_above_hull_meV_per_atom": 23}, "notes_on_the_results": {"notes": ["By their coarse meshes of k-points, the list's energies can be several meV off.", "This is the lowest state found from ten collinear starts. The list's distances and energies, per Sc, are from rougher runs with fewer k-points, on the structure relaxed from parallel spins. With the two compared states relaxed and with the full k-points, the best other state lies 28 meV per Sc higher."]}}